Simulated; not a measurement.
{"formula": "Cs4RbBr5", "space_group": "Immm", "property": "spin–orbit splittings at the band edges", "method": {"name": "r²SCAN with spin–orbit coupling", "program": "dft", "known_error": "In our tests on 11 semiconductors with no atom heavier than tellurium, r²SCAN's split-off energies were typically 5% under the measured ones (in Carrier and Wei, arXiv:cond-mat/0403409), while its gaps are usually too narrow, and its spin splittings have had only one test against measurement (Sakano et al., arXiv:1205.3005)."}, "notes": ["The bands, and so the gap, were made self-consistent with spin–orbit coupling, with no atom moved.", "The crystal has an inversion, which with time reversal keeps every level twofold, so no band's spins are split.", "The remaining notes are on the crystal's structure and ground state.", "The gap of a halide in r²SCAN+rVV10 is typically 25 to 35% too narrow, by our tests."], "caution": "Some of these results are doubtful; see the notes after them.", "values": {"r²SCAN_gap_without_the_coupling_eV": 4.97, "r²SCAN_gap_with_the_coupling_eV": 4.81, "valence_top_at": "Γ", "conduction_bottom_at": "Γ", "valence_spin_splitting_meV": 0, "valence_spin_splitting_coefficient_α_eV_Å": 0, "conduction_spin_splitting_meV": 0, "conduction_spin_splitting_coefficient_α_eV_Å": 0}, "structure": {"cell": {"a": 5.04, "b": 7.158, "c": 25.332}, "sites": [["Cs", "4i", 0, 0, 0.1964], ["Cs", "4i", 0, 0, 0.4002], ["Rb", "2a", 0, 0, 0], ["Br", "2d", 0.5, 0, 0.5], ["Br", "4j", 0.5, 0, 0.0933], ["Br", "4j", 0.5, 0, 0.2979]], "relaxed_in": "r²SCAN+rVV10", "starting_structure": "a calculated one from the Alexandria database"}, "ground_state": {"method": "r²SCAN+rVV10", "program": "dft", "energy_above_hull_meV_per_atom": 38, "magnetic_order": "none"}, "notes_on_the_results": {"notes": ["Without the coupling, the valence edge at Γ has three levels within 14 meV. With it, the second pair of levels there lies 7.9 meV lower than the first, and the third 126 meV lower. The closest fit to one threefold level has a split-off energy of 122 meV. That doesn't count as a value, since without the coupling another level lies only 28 meV beyond them, and may be among those pairs.", "Without the coupling, the conduction edge isn't a threefold level that lies clear of the other bands, so it gets no split-off energy."]}, "run_times": {"this_property": ["r²SCAN single point, 2 runs (10 atoms): 8 s (25 k-points) and 14 s (96 k-points) on 4 vCPUs (AMD EPYC).", "r²SCAN single point with band energies, 2 runs (10 atoms, 25 k-points): 7 s (bands at 4 k-points) and 16 s (bands at 36 k-points) on 4 vCPUs (Intel Xeon).", "r²SCAN+SOC single point with band energies (10 atoms, 25 k-points, with a search for the band edges over many further k-points): 11 s on 16 vCPUs (Intel Xeon).", "Together these used 5.9 vCPU-minutes."]}}